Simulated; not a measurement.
{"formula": "C24H26Br2Si2", "space_group": "P-1", "property": "orbital make-up of the electronic states", "method": {"name": "r²SCAN+rVV10, with Löwdin's projections of the states", "program": "our DFT code", "known_error": "In our tests on 61 crystals, our DFT code and VASP agreed within 0.05 eV on a centre and 1 point on a share nine times in ten, but another choice of orbitals often changes a share by 10 to 60% of itself, and typically moves a centre by 0.1 eV, or by 0.3 for an early metal's d and 0.7 for a metal's p."}, "notes": ["Our DFT code projects the states on free atoms' orbitals, made orthogonal by Löwdin's method, and our own script averages over energy, so counts and shares are approximate.", "A shell's centre is the mean energy of the middle 80% of its filled states, over all its element's atoms, and its marks are the means around their 10% and 90% points. Its count includes its share of the bonds, so a formally empty shell has one too.", "Energies are from the valence-band top, and states are counted down to −12 eV, or −17 for Si 3p, C 2p and Br 4p. A shell may have gaps between its marks, so its centre is a mean and needn't be a level. Weight in a distant band can pull a mark far out, and the centre too.", "The shares of the highest filled and the lowest empty state are means over any states that are degenerate with them. Those within 0.3 eV can differ, since a flatter band nearby can outweigh that state.", "The rest of the states lies in shells that aren't named, such as most elements' outer s, or in no orbital, as between the atoms.", "These states are calculated without spin–orbit coupling, which would split Br 4p.", "The remaining notes are on the crystal's structure and ground state.", "In a crystal of molecules, the gap in r²SCAN+rVV10 was typically 35 to 45% narrower than by G₀W₀ in our tests."], "structure": {"cell": {"a": 7.406, "b": 8.981, "c": 9.814, "alpha": 112.52, "beta": 96.25, "gamma": 94.85}, "sites": [["Si", "2i", 0.224, 0.2969, 0.0328], ["C", "2i", 0.0398, 0.993, 0.438], ["C", "2i", 0.0486, 0.1054, 0.708], ["C", "2i", 0.069, 0.2648, 0.159], ["C", "2i", 0.1143, 0.1827, 0.8388], ["C", "2i", 0.2213, 0.0804, 0.4446], ["C", "2i", 0.2688, 0.5163, 0.063], ["C", "2i", 0.2773, 0.2423, 0.5428], ["C", "2i", 0.3391, 1.0005, 0.3465], ["C", "2i", 0.442, 0.213, 0.057], ["C", "2i", 0.4484, 0.3211, 0.5461], ["C", "2i", 0.4353, 0.7639, 0.5481], ["C", "2i", 0.4883, 0.9237, 0.6492], ["H", "2i", 0.0347, 0.1357, 0.1354], ["H", "2i", 0.059, 0.6852, 0.8508], ["H", "2i", 0.1356, 0.325, 0.2752], ["H", "2i", 0.1434, 0.5731, 0.0752], ["H", "2i", 0.1858, 0.309, 0.6153], ["H", "2i", 0.2955, 0.8758, 0.2678], ["H", "2i", 0.3251, 0.5288, 0.9691], ["H", "2i", 0.3675, 0.5849, 0.1641], ["H", "2i", 0.4098, 0.0899, 0.0517], ["H", "2i", 0.3954, 0.9877, 0.7219], ["H", "2i", 0.5247, 0.2856, 0.1658], ["H", "2i", 0.4895, 0.4477, 0.6199], ["H", "2i", 0.4739, 0.7919, 0.029], ["Br", "2i", 0.198, 0.6597, 0.5404]], "relaxed_in": "r²SCAN+rVV10", "starting_structure": "a measured one from the Crystallography Open Database"}, "values": {"filled_shells": {"Si 3p": {"electrons_per_atom": 1.9, "centre_eV": null, "lower_mark_eV": null, "upper_mark_eV": -2.1}, "C 2p": {"electrons_per_atom": 3.2, "centre_eV": null, "lower_mark_eV": null, "upper_mark_eV": -1.5}, "H 1s": {"electrons_per_atom": 0.6, "centre_eV": -4.98, "lower_mark_eV": -8.0, "upper_mark_eV": -3.3}, "Br 4p": {"electrons_per_atom": 5.1, "centre_eV": -2.79, "lower_mark_eV": -6.1, "upper_mark_eV": -1.3}}, "shares_within_0.3_eV_of_the_valence_band_top_percent": {"C 2p": 90, "Br 4p": 8, "H 1s": 1, "the rest": 2}, "shares_within_0.3_eV_of_the_conduction_band_bottom_percent": {"C 2p": 92, "Br 4p": 1, "Si 3p": 1, "H 1s": 1, "the rest": 5}, "shares_of_the_highest_filled_state_percent": {"C 2p": 87, "Br 4p": 11, "the rest": 1}, "shares_of_the_lowest_empty_state_percent": {"C 2p": 90, "Br 4p": 2, "H 1s": 1, "Si 3p": 1, "the rest": 5}}, "ground_state": {"method": "r²SCAN+rVV10", "program": "our DFT code", "energy_above_hull_meV_per_atom": 214, "magnetic_order": "none"}, "notes_on_the_results": {"notes": ["Part of Si 3p lies far down, among the s bands, which pull its lower mark down to −12.4 eV, and can pull its centre too, which comes out at −5.17 eV, so neither is given as a value.", "Part of C 2p lies far down, among the s bands, which pull its lower mark down to −10.8 eV, and can pull its centre too, which comes out at −4.89 eV, so neither is given as a value."]}, "run_times": {"this_property": ["Our DFT code, r²SCAN+rVV10 single point with density of states (54 atoms, 36 k-points, 392-point k-mesh for the density of states): 1.9 min on 16 vCPUs (AMD EPYC)."]}}